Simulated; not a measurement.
{"formula": "NiZn2Al", "space_group": "Pmmn", "property": "relaxed structure and formation energy", "method": {"name": "r²SCAN", "program": "dft", "known_error": "On alloys and other crystals with few anions or none in our tests, it missed measured formation enthalpies by 0.05 eV per atom and volumes by 1.5% on average. Its competing phases and elements may have used any of our builds. Put on one zero, their energies agreed within 0.13 meV per atom in nine of ten, but about one magnetic run in fifty ended in another state."}, "notes": ["A learned potential took the relaxation's first steps, and DFT finished it. No distortion of lower symmetry was looked for, except any that an order of spins or orbitals brings, so the crystal may be unstable against one.", "The hull is built from a list of measured and predicted phases of these elements, in the same method. Most of those were relaxed by a learned potential and then loosely by DFT, which in a few left the potential's cell as it was.", "In our tests the cohesive energies of 22 transition metals missed by 0.4 eV per atom on average, and a compound carries its elements' errors in proportion.", "The states at the Fermi level are averaged over about 0.1 eV.", "The formation energy is relative to ferromagnetic fcc Ni, hcp Zn and fcc Al.", "Our list of phases has no other structure of this formula, so none was compared."], "structure": {"origin_choice": 2, "cell": {"a": 4.231, "b": 5.205, "c": 4.644}, "sites": [["Ni", "2a", 0.25, 0.25, 0.156], ["Zn", "4e", 0.25, 0.003, 0.6563], ["Al", "2b", 0.25, 0.75, 0.135]], "relaxed_in": "r²SCAN", "before_relaxation": {"source": "a calculated one from the Open Quantum Materials Database", "space_group": "Pmmn", "origin_choice": 2, "cell": {"a": 4.257, "b": 5.269, "c": 4.709}, "sites": [["Ni", "2a", 0.25, 0.25, 0.156], ["Zn", "4e", 0.25, 0.0029, 0.6568], ["Al", "2b", 0.25, 0.75, 0.1339]]}}, "values": {"formation_energy_eV_per_atom": -0.258, "energy_above_hull_meV_per_atom": 100, "cohesive_energy_eV_per_atom": 3.05, "band_gap_eV": 0.0, "states_at_fermi_level_per_eV_per_atom": 0.28, "unenhanced_sommerfeld_coefficient_mJ_per_K2_per_mol_of_atoms": 0.67, "density_g_per_cm3": 7.03, "volume_Å3_per_atom": 12.78, "magnetic_order": "none", "dimensions_of_bonding": 3, "is_polar": false, "nearest_neighbours_Å": {"Ni–Al": 2.51, "Zn–Zn": 2.57}, "neighbours": {"Ni": "4 Al (2 at 2.51 and 2 at 2.60 Å) and 8 Zn (4 at 2.64, 2 at 2.65 and 2 at 2.66 Å) [anticuboctahedron]", "Zn": "4 Zn (3 at 2.57 and 1 at 2.63 Å), 4 Al (1 at 2.58, 2 at 2.66 and 1 at 2.76 Å) and 4 Ni (2 at 2.64, 1 at 2.65 and 1 at 2.66 Å) [anticuboctahedron]", "Al": "4 Ni (2 at 2.51 and 2 at 2.60 Å) and 8 Zn (2 at 2.58, 4 at 2.66 and 2 at 2.76 Å) [anticuboctahedron]"}, "shortest_distances_of_other_pairs_Å": {"Al–Al": 3.58, "Ni–Ni": 3.65}, "lowest_mixture_of_other_formulas": [{"formula": "Ni2Al3", "space_group": "P-3m1", "share_of_atoms": 0.417, "formation_energy_eV_per_atom": -0.64, "structure_is_from": "the Materials Project"}, {"formula": "Ni2Zn11", "space_group": "I-43m", "share_of_atoms": 0.394, "formation_energy_eV_per_atom": -0.168, "structure_is_from": "the Materials Project"}, {"formula": "Ni3Zn22", "space_group": "C2/m", "share_of_atoms": 0.189, "formation_energy_eV_per_atom": -0.132, "structure_is_from": "the Materials Project"}], "energy_above_that_mixture_meV_per_atom": 100}, "notes_on_the_results": {"notes": ["No lower state came from starting with parallel spins."]}, "run_times": {"relaxation_and_ground_state": ["The learned potential PET-OMat, first guess at the structure, which DFT may not use (8 atoms): 7 s on 4 vCPUs (AMD EPYC).", "r²SCAN single point, 5 runs (8 atoms): from 11 s (300 k-points, light settings) to 24 s (864 k-points) on 4 vCPUs (Intel Xeon), summing to 77 s.", "r²SCAN relaxation, 2 runs (8 atoms): 8 s (864 k-points, 4 steps) and 11 s (360 k-points, 5 steps) on 16 vCPUs (Intel Xeon).", "r²SCAN single point with band energies (8 atoms, 420 k-points, bands at 360 k-points): 13 s on 16 vCPUs (Intel Xeon).", "Together these used 14 vCPU-minutes."]}}